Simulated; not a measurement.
{"property": "core-level binding energies and their shifts (XPS)", "surface": "Si₀.₅Ge₀.₅(100)-(2×1), with one H on each dimer atom", "species": "SiH2 (silylene), after a reaction on the surface. Its Si is bonded to 1 Ge and 1 Si of the surface. It has gone into one of the slab's bonds. Within the slab 1 Ge–Si bond opened.", "structure_from": "r²SCAN+rVV10 in our DFT code relaxed it, after a search with a learned potential. That search was for the whole adsorbate and met this product on the way, so other products may lie lower, and the barrier to it wasn't calculated. In that functional it lies at -3.27 eV from the clean slab and the free adsorbate.", "series": ["Core levels of the products of the adsorption of SiHx on Si₀.₅Ge₀.₅(100)-(2×1), with one H on each dimer atom, changing the number of H"], "slab": "The slab was cut from the bulk crystal, with 7 atomic layers and an H-capped back. The lowest 2 layers and their H are held. Here its cell has 29 Si, 28 Ge and 26 H in all, on 1.22 nm², which makes 0.82 of the added species per nm². The alloy is one random arrangement, with each layer half Ge and every dimer Si–Ge, whereas Ge gathers at a real face.", "definition": "A binding energy is the energy that takes one electron out of that atom's core shell, with the other electrons relaxed and the nuclei held, as in the main line of an X-ray photoelectron spectrum (XPS). It counts from the clean face's vacuum level, with the substrate's own lines held where they are on the clean face, as spectra are aligned in practice. A measured spectrum counts from the sample's Fermi level, and so lies several eV lower, so it's the distances between the lines here, the substrate's included, that compare with one. A shift is this line less the other, so that a positive one is a higher binding energy. Its initial-state part is the change in the depth of the shell's Kohn–Sham level without a hole, and its final-state part is the rest, which is negative where the hole is better screened. Satellites, multiplets and vibrations are left out.", "method": "Plane-wave PAW DFT in VASP 6.6.1, in r²SCAN, HSE06 and PBEsol, all on that one structure, with a cutoff of 450 eV, real-space projectors, Gaussian smearing of 0.05 eV, a shifted 2×2 mesh, and the Coulomb kernel cut off across the vacuum. The PAW files are Si_GW, Ge_d and H. Each energy is the difference of two self-consistent total energies, with and without the hole (ΔSCF). The hole is spherical and has no spin, and the rest of the core is frozen. The runs have no spin. The electron leaves the slab. Our own classical correction turns the thin slab, with a hole in every cell, into a thick solid with one hole. It treats the hole as a charge in a layered dielectric (after Komsa and Pasquarello, Phys. Rev. Lett. 110, 095505, 2013), whose permittivity is the slab's own answer to a field in r²SCAN. With a hole the bands' fillings are held, with few or no empty bands, so VASP's warnings of too few bands and of their order are expected. The energy is minimised until a step gains under 3 meV, or for at most 16 steps (twice, if those still gain over 30), in PBEsol from the ground state's orbitals, and then in each other functional from the last one's. That aims at the state which grows out of the ground state, though where the hole pulls an empty level down, electrons can drift into it. Ge's 3d shell is in the valence, so a hole in its 3p shell stands in for one in 3d. HSE06 took one point of that mesh, plus r²SCAN's change from there to the whole mesh. Charges are Bader's, from critic2, and count the hole's own. They're only a rough guide to a shift, since a hole makes its atom's basin swell, and the border between two atoms of one element moves easily. So a species' gain of Bader electrons overstates what the hole draws from the slab, most of all where its atom is bonded to the surface. A bond here is a distance within about 0.4 Å of the sum of two covalent radii. For H that is 0.3 Å, so a line's fragment may be named without an H that bridges to the surface.", "scale": "The calculation gives only differences, so each functional is made to match one measured line of each element, which no shift depends on: Si 2p3/2 at 107.1 eV in SiH4 gas (our estimate from the 107.3 eV that Ozaki et al., 2016 give for Si 2p, which we take for the doublet's centre); Ge 3d5/2 at 36.85 eV in GeH4 gas (our estimate from the unresolved doublet's 36.9 eV in Perry and Jolly, 1973, on a later calibration).", "known_errors": "Our lab check was on bare and ended faces of Si, Ge, diamond and SiC, small organic molecules on Si and Ge, and bare III–V faces. r²SCAN missed 31 measured shifts between two lines of one element in one sample by 0.12 eV on average, or 25% of their mean size (HSE06 by 0.12 eV and PBEsol by 0.14 eV), and by 0.6 at most, and had the right sign in 24 of the 25 of 0.2 eV or more. It missed 6 distances between lines of unlike elements by 0.17 eV on average, or 0.06% (HSE06 by 0.16 eV and PBEsol by 0.24 eV), and by 0.3 at most. In a change of those from one species or surface to another it missed by 0.23 eV, or 25% of the changes' mean size. That met our own marks. It had no case like this one, with such a species on this sort of substrate, so these values' errors may be larger. On the molecules by which we chose the PAW files, r²SCAN's shifts differed on average from those of all-electron PySCF, whose whole core relaxes, by 0.18 eV for Si (7%; 6 molecules; 0.11 eV in the final-state part alone) and 0.04 eV for Ge (1%; 5 molecules; 0.10 eV in the final-state part alone). In tests on a few insulators and semiconductors, a line moved by 0.03 eV on average and 0.16 at most with the holes twice as far apart, at the same coverage (21 holes, in PBEsol); by 0.03 eV on average and 0.10 at most with a thicker slab (9 holes, in PBEsol); by 0.01 eV on average and 0.08 at most with a finer k-mesh (15 holes, in PBEsol); by 0.03 eV on average and 0.13 at most with a cutoff of 600 eV and exact projectors (9 holes, in r²SCAN). Between our thin slabs of one compound, the distance of the substrate's own lines from each other varies by up to about 0.4 eV (0.7 in SrTiO₃). No shift of a surface species from a free molecule was checked against measurements, and such a one also has the error of the face's vacuum level. The lines are for this coverage, and include the field of the species in the other cells. In three PBEsol tests outside metals, a quarter of the coverage moved a line by 0.14 to 0.37 eV, or 14 to 27% of the species' change to the vacuum level. A line also depends on its structure: bonds 0.02 Å shorter moved one molecule's Hf 4f by 0.22 eV.", "substrate": {"about": "Its own lines are of a hole on one atom near the clean slab's middle, which is only 4 Å under its outermost atoms, moved by their initial-state shifts to the mean of that element's atoms there.", "binding_energy_eV": {"Si 2p3/2": {"r²SCAN": 103.95, "HSE06": 104.0, "PBEsol": 104.08}, "Ge 3d5/2": {"r²SCAN": 33.63, "HSE06": 33.68, "PBEsol": 33.69}}, "standard_deviation_of_those_atoms'_levels_in_r²SCAN_eV": {"Si": 0.18, "Ge": 0.12}, "electronic_permittivity_in_the_slab's_middle_in_r²SCAN": 12.3, "change_of_the_vacuum_level_from_the_clean_face's_in_r²SCAN_eV": -0.01}, "lines": [{"line": "Si 2p3/2", "atom": "Si1", "which_is": "Si in SiH2, bonded to 2 H, and to Si and Ge of the surface", "atoms_like_it_with_itself": 1, "bond_lengths_ang": {"H": [1.49, 1.49], "surface Si": [2.34], "surface Ge": [2.38]}, "height_over_the_clean_face's_outermost_heavy_atom_ang": 1.5, "binding_energy_eV": {"r²SCAN": 104.46, "HSE06": 104.48, "PBEsol": 104.49}, "shifts": [{"from": "the substrate's own line", "eV": {"r²SCAN": 0.5, "HSE06": 0.48, "PBEsol": 0.41}, "initial-state_part_in_r²SCAN_eV": -0.22, "final-state_part_in_r²SCAN_eV": 0.72}, {"from": "free SiH2's Si bonded to 2 H", "eV": {"r²SCAN": -3.83, "HSE06": -3.83, "PBEsol": -3.93}, "initial-state_part_in_r²SCAN_eV": -0.43, "final-state_part_in_r²SCAN_eV": -3.4}], "in_r²SCAN": {"bader_charge_without_and_with_the_hole_e": [1.37, 0.24], "species'_gain_of_bader_electrons_with_the_hole": 1.34, "correction_for_the_hole's_images_already_included_eV": 2.47}}, {"line": "Si 2p3/2", "atom": "Si2", "which_is": "surface Si bonded to H, Si and Ge, and to Si of the species", "atoms_like_it_with_itself": 1, "bond_lengths_ang": {"H": [1.5], "Si": [2.35], "Ge": [2.39], "species Si": [2.34]}, "height_over_the_clean_face's_outermost_heavy_atom_ang": 0.1, "binding_energy_eV": {"r²SCAN": 104.14, "HSE06": 104.18, "PBEsol": 104.22}, "shifts": [{"from": "the substrate's own line", "eV": {"r²SCAN": 0.19, "HSE06": 0.18, "PBEsol": 0.14}, "initial-state_part_in_r²SCAN_eV": -0.19, "final-state_part_in_r²SCAN_eV": 0.38}], "in_r²SCAN": {"bader_charge_without_and_with_the_hole_e": [0.73, -0.55], "correction_for_the_hole's_images_already_included_eV": 2.32}}, {"line": "Ge 3d5/2", "atom": "Ge3", "which_is": "surface Ge bonded to H and 2 Ge, and to Si of the species", "atoms_like_it_with_itself": 1, "bond_lengths_ang": {"H": [1.54], "Ge": [2.43, 2.44], "species Si": [2.38]}, "height_over_the_clean_face's_outermost_heavy_atom_ang": 0.1, "binding_energy_eV": {"r²SCAN": 33.89, "HSE06": 33.94, "PBEsol": 33.92}, "shifts": [{"from": "the substrate's own line", "eV": {"r²SCAN": 0.26, "HSE06": 0.25, "PBEsol": 0.23}, "initial-state_part_in_r²SCAN_eV": 0.0, "final-state_part_in_r²SCAN_eV": 0.26}], "in_r²SCAN": {"bader_charge_without_and_with_the_hole_e": [0.15, -0.25], "correction_for_the_hole's_images_already_included_eV": 2.32}}], "agreement_of_the_functionals": {"shifts_whose_sign_they_agree_on": 4, "shifts_whose_sign_they_disagree_on": 0, "their_mean_span": "0.07 eV, or 6% of the shifts' mean size"}, "clean_face's_top_atoms'_binding_energies_in_r²SCAN_eV": ["Ge bonded to H, 2 Ge and Si, 0.0 Å deep: 33.85", "Si bonded to H and 3 Ge, 0.0 Å deep: 104.17", "Ge bonded to H, 2 Si and Ge, 0.0 Å deep: 33.84", "Ge bonded to H and 3 Si, 0.0 Å deep: 33.86", "Si bonded to H, Si and 2 Ge, 0.1 Å deep: 104.14", "Si bonded to H, 2 Si and Ge, 0.1 Å deep: 104.13", "Ge bonded to Si and 3 Ge, 1.2 Å deep: 33.63", "Si bonded to Si and 3 Ge, 1.3 Å deep: 103.95"], "structure": {"about": "In Å, with z along the outward normal. The atoms with lines are numbered, and the rest of the species and the slab's nearest atoms follow.", "cell_ang": [[11.067, 0.0, 0.0], [0.0, 11.067, 0.0], [0.0, 0.0, 22.0]], "atoms": ["Si1 0.00 0.00 0.00", "Si2 -1.32 1.31 -1.43", "Ge3 1.35 -1.41 -1.36", "H 0.87 0.86 0.86", "H -0.86 -0.83 0.89", "H -2.19 2.23 -0.63", "H 2.26 -2.30 -0.50", "Si 0.04 2.63 -2.82", "Ge -2.72 -0.14 -2.72", "Ge -0.05 -2.85 -2.73", "Ge 2.75 -0.04 -2.81", "H 1.48 3.91 -0.11", "H 3.95 1.42 -0.13", "H -4.08 -1.72 -0.08", "H -1.57 -4.19 -0.16"]}, "run_times": ["the ground state of a slab in VASP, in PBEsol and then r²SCAN, with its answer to a field (83 atoms): 846 s on 16 vCPUs (AMD EPYC).", "the ground state of a slab in VASP, in PBEsol and then r²SCAN and then HSE06 (83 atoms): 1,085 s on 16 vCPUs (AMD EPYC).", "a core hole of a slab in VASP, in PBEsol and then r²SCAN, 3 runs (83 atoms): 299 to 408 s each on 16 vCPUs (AMD EPYC).", "a core hole of a slab in VASP, in PBEsol and then r²SCAN and then HSE06, 3 runs (83 atoms): 602 to 783 s each on 16 vCPUs (AMD EPYC, Intel Xeon)."]}